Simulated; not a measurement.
{"formula": "Cs3AgMg2Cl8", "space_group": "P-3m1", "property": "effective masses", "method": {"name": "r²SCAN+rVV10 without spin–orbit coupling or phonons, as the bare bands' conductivity masses, averaged over each edge's carriers at 300 K", "program": "The DFT code and BoltzTraP2 26.3.1", "known_error": "We have no test on bands as narrow as its holes', whose masses depend strongly on the functional, and whose real carriers often hop as small polarons, while in our tests the electrons' masses of 12 semiconductors were 8% off HSE06's."}, "notes": ["A carrier's mass is the harmonic mean over directions.", "The distance to the next band is the least at one k-point, among the states within 0.1 eV of the edge.", "Values are capped at 50 mₑ. A heavier mass is only rough, and the interpolation's noise can make it far too light.", "The remaining notes are on the crystal's structure and ground state.", "r²SCAN+rVV10 puts Cu's and Ag's filled d levels too high, so such a compound's gap is typically 1 to 2 eV too narrow, and can close."], "caution": "Some of these results are doubtful; see the notes after them.", "structure": {"cell": {"a": 7.236, "c": 9.545}, "sites": [["Cs", "1a", 0, 0, 0], ["Cs", "2d", "1/3", "2/3", 0.3767], ["Ag", "1b", 0, 0, 0.5], ["Mg", "2d", "1/3", "2/3", 0.7918], ["Cl", "2d", "1/3", "2/3", 0.0306], ["Cl", "6i", 0.1648, 0.8352, 0.6864]], "relaxed_in": "r²SCAN+rVV10", "starting_structure": "a calculated one from the Alexandria database"}, "values": {"electron_mass_mₑ": 0.5, "electron_masses_by_direction_mₑ": {"in the ab plane": 0.47, "along c": 0.56}, "electron_density_of_states_mass_mₑ": 0.49, "effective_density_of_conduction_states_at_300_K_per_cm3": 8.5e+18, "conduction_bottom_at": "Γ", "distance_to_the_next_conduction_band_eV": 1.62, "hole_mass_mₑ": 9.0, "hole_masses_by_direction_mₑ": {"in the ab plane": 6.0, "along c": "over 50"}, "hole_density_of_states_mass_mₑ": 21, "effective_density_of_valence_states_at_300_K_per_cm3": 2.4e+21, "valence_top_at": "L", "distance_to_the_next_valence_band_eV": 0.0}, "ground_state": {"method": "r²SCAN+rVV10", "program": "dft", "energy_above_hull_meV_per_atom": 59, "magnetic_order": "none"}, "notes_on_the_results": {"notes": ["The valence band comes within 0.02 eV of its top at Γ too.", "Holes, whose edge lies at L: 6.05 mₑ in the ab plane and 360 along c, with a harmonic mean of 8.99. Their band comes within 0.02 eV of that edge at Γ, where the gap counts as direct. Their density-of-states mass, with all bands and valleys, is 20.9 mₑ. At the edge's own wavevector, the next band lies 0.27 eV lower. Among the states within 0.1 eV of the edge, that vertical distance falls to zero.", "With spin–orbit coupling the valence top is at A, so the holes' masses may differ from these."]}, "run_times": {"this_property": ["r²SCAN+rVV10 single point with band energies, 5 runs (14 atoms, 36 k-points): from 15 s (bands at 24 k-points) to 37 s (bands at 320 k-points) on 16 vCPUs (Intel Xeon), summing to 2.0 min.", "r²SCAN+rVV10 single point with band energies (14 atoms, 36 k-points, bands at 1 k-point): 6 s on 4 vCPUs (AMD EPYC).", "BoltzTraP2, band interpolation and Boltzmann transport (14 atoms, 3 bands, 211 irreducible k-points): 2 s on 4 vCPUs (AMD EPYC).", "Together these used 32 vCPU-minutes."]}}